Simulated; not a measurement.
{"formula": "BaMg5Bi4", "space_group": "P-3m1", "property": "point defect", "of": {"defect": "interstitial Mg"}, "method": {"name": "DD-RSH-CAM supercell at one k-point, with the atoms held where r²SCAN+rVV10 left them after a search in PBEsol, and corrected for its size", "program": "VASP 6.6.1, with our DFT code for the band gap and the permittivities, and pydefect 0.10.1 for the correction"}, "notes": ["Charges from +2 to 0 were calculated, in a supercell of 60 atoms whose images lie 9.5 Å apart. There, at one mean-value k-point, away from Γ, VASP relaxed six defect structures with PBEsol, and then, with r²SCAN+rVV10, the best at each charge that the defect held. A relaxation stops, often at its first step in the second functional, once it is predicted to gain under 4 meV more in the first or 8 meV in the second, and that gain is counted. One that runs out of steps may have up to 50 meV left. The size correction (after Kumagai and Oba) uses a static permittivity of 23 to 24 by axis.", "VASP then ran DD-RSH-CAM on two of the defect's structures and on the perfect cell, with the atoms held. Those are the states that were stable in r²SCAN or might become so, and the hybrid hasn't tested any other charge. The valence-band top is the perfect cell's highest level, moved by r²SCAN's step from its k-point to the true top, and the gap of 0.6 eV is DD-RSH-CAM's by our DFT code. Spin–orbit coupling is left out, and may narrow that gap by up to about 1 eV. DD-RSH-CAM's share of exact exchange falls from 100% at short range to 8% at long range, which is the inverse of the crystal's electronic permittivity, and is half way between at 0.4 Å.", "Only its likeliest places were calculated, so a lower one may have been missed. Only the nearest neighbours are listed, so longer bonds may be left out.", "A shallow level's depth isn't the hybrid's own, since the model takes its mass and permittivity from the study in r²SCAN.", "The remaining notes are on the crystal's structure and ground state.", "Without spin–orbit coupling, the gap in r²SCAN+rVV10 of a compound of Pb, Bi or Po can be far wider than the real one, as it is in PbTe and Bi₂Te₃.", "With spin–orbit coupling a gap in r²SCAN+rVV10 is usually too narrow, so it needn't be nearer the real one than the gap without."], "caution": "Some of these results are doubtful; see the notes after them.", "structure": {"cell": {"a": 4.756, "c": 15.643}, "sites": [["Ba", "1a", 0, 0, 0], ["Mg", "1b", 0, 0, 0.5], ["Mg", "2d", "1/3", "2/3", 0.2048], ["Mg", "2d", "1/3", "2/3", 0.67], ["Bi", "2d", "1/3", "2/3", 0.3962], ["Bi", "2d", "1/3", "2/3", 0.8581]], "relaxed_in": "r²SCAN+rVV10", "starting_structure": "a calculated one, made by putting other elements into a structure from the Materials Project or the Crystallography Open Database and relaxing it with the learned potential PET-OMat"}, "values": {"host_band_gap_eV": 0.56, "stable_charges": [2, 1, 0], "further_charges_may_be_stable": true, "transition_levels": [{"charges": "+2/+1", "above_valence_band_eV": 0.53, "below_conduction_band_eV": 0.03, "kind": "shallow donor"}, {"charges": "+1/0", "above_valence_band_eV": 0.56, "below_conduction_band_eV": 0.0, "kind": "shallow donor"}]}, "ground_state": {"method": "r²SCAN+rVV10", "program": "our DFT code", "energy_above_hull_meV_per_atom": 7, "magnetic_order": "none"}, "notes_on_the_results": {"notes": ["As the Fermi level rises through the gap, the defect's charge goes from +2 to +1, then 0. (+2/+1) is shallow: no deeper state of its electron was found, and a hydrogen-like model with a calculated band mass of 0.3 free-electron masses binds it by roughly 0.029 eV. (+1/0) is shallow: no deeper state of its electron was found, and a hydrogen-like model with a calculated band mass of 0.3 free-electron masses binds it by under 0.01 eV. No negative state was found to be stable in the gap.", "Counting from the valence-band top, the study from r²SCAN+rVV10's energies, in HSE06's gap of 0.6 eV, has (+2/+1) shallow, about 0.029 eV from the conduction-band bottom by a hydrogen-like model; (+1/0) shallow, under 0.01 eV from the conduction-band bottom by a hydrogen-like model.", "At a charge of +2, it has 7 Mg at 3.07 to 3.78 Å, 6 Bi at 3.26 to 3.34 Å and 1 Ba at 4.25 Å.", "In DD-RSH-CAM some of the charge is in a band at a charge of +1, so that state is left out.", "No run was made at a negative charge, since the search stops where PBEsol shows no level of the defect's own for more electrons, so such a state isn't ruled out.", "These further numbers aren't settled. A state at a charge of +1 isn't counted, since some of the charge is in a band. If it is counted, then by DD-RSH-CAM's own states, at +2 and +1, (+2/+1) lies 0.30 eV inside the conduction band. The energy of so spread an electron depends on the cell. At its one k-point, the perfect crystal's lowest empty level lies 0.61 eV above the conduction-band bottom, and the electron gains up to 0.12 eV by exchange with itself."], "on_the_method": {"known_error": "This sort of defect wasn't checked systematically, but donors' levels deeper than 0.1 eV were 0.4 eV from measured ones on average, and anion vacancies' 0.2 eV."}}, "run_times": {"this_property": ["Our DFT code, r²SCAN DFPT permittivity and Born charges with their ground state (10 atoms, 144 k-points, 1,125-point k-mesh for the density and further k-points of its own for the field's response): 2.3 min on 16 vCPUs (AMD EPYC).", "Our DFT code, RPA@r²SCAN dielectric matrix at one q-point with its ground state (10 atoms, 4 k-points, 1,278 empty bands, 150 eV screening cutoff): 35 s on 16 vCPUs (Intel Xeon).", "Our DFT code, DD-RSH-CAM single point (10 atoms, 72 k-points): 86 s on 16 vCPUs (Intel Xeon).", "Our DFT code, DD-RSH-CAM's screened stand-in single point with band energies (10 atoms, 72 k-points, bands at 1 k-point): 81 s on 16 vCPUs (AMD EPYC).", "Our DFT code, r²SCAN single point, 2 runs (10 atoms): 6 s (36 k-points) and 8 s (144 k-points) on 4 vCPUs (AMD EPYC).", "Our DFT code, r²SCAN single point with band energies (10 atoms, 98 k-points, bands at 76 k-points): 11 s on 16 vCPUs (AMD EPYC).", "Our DFT code, r²SCAN single point with band energies, 3 runs (10 atoms, 98 k-points): from 8 s (bands at 5 k-points) to 12 s (bands at 26 k-points) on 4 vCPUs (AMD EPYC), summing to 31 s.", "Our DFT code, HSE06 single point with band energies (10 atoms, 72 k-points, bands at 1 k-point): 69 s on 16 vCPUs (AMD EPYC).", "Our DFT code, r²SCAN single point with band energies (10 atoms, 72 k-points, bands at 4 k-points): 5 s on 4 vCPUs (AMD EPYC).", "Our DFT code, r²SCAN DFPT Γ-point phonons, permittivity and Born charges with their ground state (10 atoms, 144 k-points, 1,125-point k-mesh for the density and further k-points of its own for the field's response): 2.6 min on 16 vCPUs (AMD EPYC).", "pydefect, finite-size charge corrections, 7 runs: 2 to 3 s each on 4 vCPUs, summing to 15 s.", "Its runs, timed or not, include those on the perfect crystal, and the semilocal search for the defect's structures."]}}